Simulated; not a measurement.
{"formula": "Sc16O15", "space_group": "R-3m", "property": "band gap", "method": {"name": "HSE06, without phonons or spin–orbit coupling", "program": "dft", "known_error": "In our tests HSE06 closed several narrow gaps, of up to 0.3 eV, and an optical one of 0.75 eV. A zero can also be false where the real crystal has a lower symmetry."}, "notes": ["The calculation keeps the crystal's symmetry, so it could miss a gap that needs orbitals or charges to order, or atoms to pair."], "structure": {"cell": {"a": 6.297, "c": 30.786}, "sites": [["Sc", "6c", 0, 0, 0.1256], ["Sc", "6c", 0, 0, 0.3765], ["Sc", "18h", 0.1659, 0.8341, 0.2091], ["Sc", "18h", 0.167, 0.833, 0.9581], ["O", "3a", 0, 0, 0], ["O", "6c", 0, 0, 0.2506], ["O", "9d", 0.5, 0, 0.5], ["O", "9e", 0.5, 0, 0], ["O", "18h", 0.1632, 0.8368, 0.0827]], "relaxed_in": "r²SCAN", "starting_structure": "a calculated one from the Materials Project"}, "values": {"band_gap_eV": 0.0}, "ground_state": {"method": "r²SCAN", "program": "dft", "energy_above_hull_meV_per_atom": 86, "band_gap_eV": 0.0, "magnetic_order": "none"}, "run_times": {"this_property": ["HSE06 single point with band energies (31 atoms, 49 k-points, bands at 9 k-points): 5.9 min on 16 vCPUs (AMD EPYC)."]}}